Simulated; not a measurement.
{"formula": "SnPO3F", "space_group": "P2_1/c", "property": "point defect", "of": {"defect": "F on O's site", "site": ["O", "4e", 0.2401, 0.5752, 0.9829]}, "method": {"name": "HSE06 supercell at one k-point, with the atoms held where r²SCAN+rVV10 left them after a search in PBEsol, and corrected for its size", "program": "VASP 6.6.1, with our DFT code for the band gap and the permittivities, and pydefect 0.10.1 for the correction", "known_error": "This sort of defect wasn't checked systematically, but donors' levels deeper than 0.1 eV were 0.3 eV from measured ones on average, and anion vacancies' 0.5 eV."}, "notes": ["Charges from +1 to −1 were calculated, in a supercell of 96 atoms whose images lie 10.3 Å apart. There, at one mean-value k-point, away from Γ, VASP relaxed 13 defect structures with PBEsol, and then, with r²SCAN+rVV10, the best at each charge that the defect held. A relaxation stops, often at its first step in the second functional, once it is predicted to gain under 4 meV more in the first or 8 meV in the second, and that gain is counted. One that runs out of steps may have up to 50 meV left. The size correction (after Kumagai and Oba) uses a static permittivity of 7.8 to 8.9 by axis. Of three sites it is on the one that is lowest at a charge of +1, by 0.10 and 0.36 eV in PBEsol. Its other charges were started only there, and on another site its levels may differ.", "Only the nearest neighbours are listed, so longer bonds may be left out.", "The remaining notes are on the crystal's structure and ground state.", "The gap in r²SCAN+rVV10 is typically 20 to 30% too narrow, by our tests."], "caution": "Some of these results are doubtful; see the notes after them.", "structure": {"cell": {"a": 4.623, "b": 12.443, "c": 6.099, "beta": 98.1}, "sites": [["Sn", "4e", 0.0289, 0.1249, 0.2655], ["P", "4e", 0.4029, 0.6483, 0.8419], ["O", "4e", 0.2132, 0.7302, 0.7071], ["O", "4e", 0.2401, 0.5752, 0.9829], ["O", "4e", 0.3138, 0.1948, 0.5387], ["F", "4e", 0.4998, 0.5718, 0.6614]], "relaxed_in": "r²SCAN+rVV10", "starting_structure": "a calculated one from the Materials Project"}, "values": {"host_band_gap_eV": 4.45, "stable_charges": [1, -1], "transition_levels": [{"charges": "+1/-1", "above_valence_band_eV": 2.85, "below_conduction_band_eV": 1.61}]}, "ground_state": {"method": "r²SCAN+rVV10", "program": "our DFT code", "energy_above_hull_meV_per_atom": 0, "magnetic_order": "none"}, "notes_on_the_results": {"notes": ["VASP then ran HSE06 on four of the defect's structures and on the perfect cell, with the atoms held. Those are the states that were stable in r²SCAN or might become so, and the hybrid hasn't tested any other charge. The valence-band top is the perfect cell's highest level, moved by r²SCAN's step from its k-point to the true top, and the gap of 4.5 eV is HSE06's by our DFT code. These values leave out spin–orbit coupling, which narrows the ground state's gap by 0.02 eV.", "As the Fermi level rises through the gap, the defect's charge goes from +1 to −1. (+1/−1) lies 2.85 eV above the valence-band top and 1.61 eV below the conduction-band bottom. It takes more than one electron at once (negative U), and there the charge 0 lies 1.04 eV higher.", "Counting from the valence-band top, the study from r²SCAN+rVV10's energies, in the same gap, has (+1/−1) at 2.72 eV.", "At a charge of +1, it has 1 P at 1.56 Å, where O had 1 P at 1.52 Å. At a charge of −1, it has 2 Sn at 2.10 to 2.28 Å, where O had 1 P at 1.52 Å and 1 Sn at 2.20 Å (of which 1 P is now 3.19 Å away), and lies 0.6 Å off the site, and one P atom has moved 1.1 Å away from the defect's site.", "HSE06 often makes so wide a gap too narrow, by a few tenths of an eV or, in the widest, by over 2 eV, so levels may lie further from one edge or both than is given, and one just inside the true gap may be missed."]}, "run_times": {"this_property": ["Our DFT code, r²SCAN single point (24 atoms, 24 k-points): 14 s on 4 vCPUs (AMD EPYC).", "Our DFT code, r²SCAN single point (24 atoms, 112 k-points): 11 s on 16 vCPUs (AMD EPYC).", "Our DFT code, r²SCAN single point with band energies, 3 runs (24 atoms): from 7 s (24 k-points, bands at 24 k-points) to 13 s (56 k-points, bands at 4 k-points) on 16 vCPUs (AMD EPYC), summing to 33 s.", "Our DFT code, HSE06 single point with band energies (24 atoms, 18 k-points, bands at 1 k-point): 2.1 min on 16 vCPUs (AMD EPYC).", "Our DFT code, r²SCAN DFPT Γ-point phonons, permittivity and Born charges with their ground state (24 atoms, 24 k-points, further k-points of its own for the field's response): 65 s on 16 vCPUs (AMD EPYC).", "pydefect, finite-size charge corrections, 18 runs: 2 to 3 s each on 4 vCPUs (AMD EPYC), summing to 51 s.", "Its runs, timed or not, include those on the perfect crystal, and the semilocal search for the defect's structures."]}}